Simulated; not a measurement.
{"formula": "Zr4GaP", "space_group": "P4/mcc", "property": "electric field gradients and quadrupole couplings", "method": {"name": "r²SCAN", "program": "dft", "known_error": "In our tests on 74 crystals, 83 quadrupole couplings of various elements lay typically 10% from the measured ones, and within 25% four times in five, though small ones can be far off."}, "notes": ["The gradients are for atoms at rest. Vzz is the tensor's principal value of largest size. A coupling is the size of eQVzz/h, for the isotope's tabulated quadrupole moment Q (Stone, IAEA, INDC(NDS)-0833, 2021)."], "caution": "Some of these results are doubtful; see the notes after them.", "values": {"sites": {"Zr": {"Vzz_1e21_V_per_m2": 4.18, "asymmetry": 0.07, "isotope": "91Zr", "quadrupole_coupling_size_MHz": 17.8, "highest_NQR_line_MHz": 5.34}, "Ga": {"Vzz_1e21_V_per_m2": 6.19, "asymmetry": 0.0, "Vzz_axis": "along c (towards a neighbouring Ga)", "isotope": "69Ga", "quadrupole_coupling_size_MHz": 25.6, "highest_NQR_line_MHz": 12.8}, "P": {"Vzz_1e21_V_per_m2": 7.81, "asymmetry": 0.0}}}, "structure": {"cell": {"a": 6.56, "c": 5.396}, "sites": [["Zr", "8m", 0.1634, 0.3496, 0], ["Ga", "2a", 0, 0, 0.25], ["P", "2c", 0.5, 0.5, 0.25]], "relaxed_in": "r²SCAN", "starting_structure": "a calculated one from the Alexandria database"}, "ground_state": {"method": "r²SCAN", "program": "dft", "energy_above_hull_meV_per_atom": 26, "magnetic_order": "none"}, "notes_on_the_results": {"notes": ["By Löwdin's projections, Ga's p orbital along the axis of Vzz holds 0.73 electrons, and the two across it 0.96 each on average. These counts move charge from anions to cations, so they compare only between sites with like neighbours, and to about 0.03 electron. In our tests such counts followed large changes of a gradient, but not always those of about 10%.", "At Zr and P, a coarser mesh of k-points may change the gradient by up to a quarter, or by 0.04 × 10²¹ V/m² where it is small.", "The remaining notes are on the crystal's structure and ground state.", "The crystal lies 26 meV per atom above another structure of this formula, one from our own calculations in space group I422."]}, "run_times": {"this_property": ["r²SCAN single point with electric field gradients (12 atoms, 784 k-points): 11 s on 16 vCPUs (Intel Xeon).", "r²SCAN single point with electric field gradients (12 atoms, 384 k-points): 16 s on 4 vCPUs (AMD EPYC).", "r²SCAN single point (12 atoms, 384 k-points): 24 s on 4 vCPUs (AMD EPYC).", "Together these used 5.6 vCPU-minutes."]}}